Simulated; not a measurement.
{"formula": "Ca2AgWO6", "space_group": "P1", "property": "magnetic ordering temperature, exchange couplings and magnons", "method": {"name": "r²SCAN fit to collinear orders' energies, with a classical Monte Carlo", "program": "The DFT code and UppASD 6.0.2", "known_error": "Our tests had too few crystals with such spins to give its error."}, "notes": ["The couplings are from the energies of collinear orders, with the relaxed crystal held. 28 runs were made, in cells of up to 40 atoms. The k-meshes have 36 to 90 points.", "The magnons are from linear spin-wave theory without anisotropy.", "The Curie–Weiss temperature is much rougher than an ordering temperature, and can have the wrong sign where couplings compete.", "A coupling's neighbours are the number of such pairs that an atom of its first site has, on average.", "With the same couplings, quantum spins S would have mean-field and Curie–Weiss temperatures (S + 1)/S times as large as these classical ones.", "The values leave out spin–orbit coupling.", "The remaining notes are on the crystal's structure and ground state.", "r²SCAN can choose the wrong magnetic order, or give one to a crystal that really has none."], "caution": "The crystal's structure or ground state is in some doubt; see the notes after the results.", "values": {"neel_temperature_K": 34, "mean_field_temperature_K": 47, "curie_weiss_temperature_K": -25, "model_keeps_the_order": true, "magnon_bandwidth_meV": 28, "fastest_magnon_speed_km_per_s": 17, "slowest_magnon_speed_km_per_s": 3.6, "mean_spins_with_what_they_induce_μB": {"Ag": 1.0}, "chief_couplings": [{"pair": "Ag–Ag", "distance_Å": 5.46, "neighbours": 2, "spins": "parallel", "J_meV": 0.8}, {"pair": "Ag–Ag", "distance_Å": 5.73, "neighbours": 2, "spins": "opposed", "J_meV": 0.19}, {"pair": "Ag–Ag", "distance_Å": 5.84, "neighbours": 2, "spins": "parallel", "J_meV": 0.32}, {"pair": "Ag–Ag", "distance_Å": 5.87, "neighbours": 2, "spins": "parallel", "J_meV": 0.32}, {"pair": "Ag–Ag", "distance_Å": 7.86, "neighbours": 2, "spins": "opposed", "J_meV": -2.6}, {"pair": "Ag–Ag", "distance_Å": 7.86, "neighbours": 2, "spins": "opposed", "J_meV": -2.23}]}, "structure": {"cell": {"a": 5.46, "b": 5.65, "c": 5.755, "alpha": 118, "beta": 118.6, "gamma": 90.07}, "sites": [["Ag", "1a", 0, 0, 0], ["Ca", "1a", 0.2634, 0.822, 0.5456], ["Ca", "1a", 0.7697, 0.3271, 0.5391], ["W", "1a", 0.4893, 0.479, 0.9805], ["O", "1a", 0.1302, 0.196, 0.8239], ["O", "1a", 0.236, 0.6857, 0.8613], ["O", "1a", 0.3808, 0.2267, 0.556], ["O", "1a", 0.5707, 0.6442, 0.3855], ["O", "1a", 0.695, 0.2116, 0.0655], ["O", "1a", 0.8194, 0.6913, 0.0699]], "relaxed_in": "r²SCAN", "starting_structure": "a calculated one from the Materials Project"}, "ground_state": {"method": "r²SCAN", "program": "dft", "energy_above_hull_meV_per_atom": 101, "magnetic_order": "antiferromagnetic"}, "notes_on_the_results": {"notes": ["They are fitted to E = −Σ J e·e over pairs of unit vectors, so a positive J favours parallel spins. There are 9 couplings, out to 8.5 Å, which take in those of longer bonds. Of the couplings, 3 are too small to tell from none, and taken as none. The fit misses the energies by 0.11 meV per spin, where those energies span 12 meV per spin. Divalent silver is like divalent copper, for which KCuF₃ came out over four times too warm, and it has hardly been tested here.", "All of one atom's couplings add up to: Ag +12.2 meV. In such a sum each counts as positive where it favours this order. In the model, parallel spins lie 9.3 meV per spin above this order, with the structure held.", "In the model this order is stable against every small turn, so no spiral, canting or other order lies lower.", "The remaining notes are on the crystal's structure and ground state.", "Another structure of this formula, one from the Materials Project in space group P2_1/c, lies 24 meV per atom below the crystal.", "Without a U, the gap in r²SCAN of a compound with moments on an open d shell can be several times too narrow."]}, "run_times": {"this_property": ["r²SCAN single point, 28 runs (spin-polarised): from 17 s (20 atoms, 75 k-points) to 1.9 min (40 atoms, 45 k-points) on 16 vCPUs, summing to 23 min.", "UppASD, classical Heisenberg Monte Carlo temperature scan with the model's ground state and spin waves (2 spins and 12 couplings per cell, supercells of some thousands of spins): 13 s on 16 vCPUs (Intel Xeon).", "Together these used 6.1 vCPU-hours."]}}